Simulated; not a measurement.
{"formula": "Rh2Al5", "space_group": "P6_3/mmc", "property": "surface energy and work function", "of": {"face": "(1 0 -1 1)", "termination": "half a plane of Al, with Al at 0.29 Å and 2 Rh at 0.62 Å beneath it as cut"}, "method": {"name": "r²SCAN on a slab", "program": "dft", "known_error": "In our r²SCAN tests, work functions were 0.2 eV too low on average and up to 0.7 (37 faces of 16 crystals), and five elements' mean surface energies within 21% of measurement; compounds' are untested."}, "notes": ["The surface stress is rough: in our test on one face of a metal, it went from 0.8 to 1.9 N/m with the mesh and the thickness.", "The cut leaves half of one plane on each side, and a face that ends in a whole plane can have very different values.", "The cut breaks 23.1 Al–Al (2.67 to 3.09 Å) and 20.7 Rh–Al (2.44 to 2.76 Å) bonds per nm², for the two new faces together.", "The slab is bare and stoichiometric. A learned potential (PET-OMat) chose its cut and starting positions, from which r²SCAN relaxed it. A reconstruction may have been missed, and no other thickness was tried."], "structure": {"cell": {"a": 7.898, "c": 7.837}, "sites": [["Rh", "2c", "1/3", "2/3", 0.25], ["Rh", "6h", 0.8702, 0.7404, 0.25], ["Al", "2a", 0, 0, 0], ["Al", "6h", 0.5282, 0.0564, 0.25], ["Al", "12k", 0.192, 0.384, 0.0596]], "relaxed_in": "r²SCAN", "starting_structure": "a calculated one from the Materials Project", "slab": {"atoms": 112, "thickness_A": 10.3, "surface_cell": {"a": 11.13, "b": 15.77, "gamma": 69.5}}}, "values": {"surface_energy_J_per_m2": 1.76, "work_function_eV": 4.41, "tensile_surface_stress_averaged_over_directions_N_per_m": 1.4, "outer_atoms_move_out_from_slab_middle_A": {"Al": -0.07}}, "ground_state": {"method": "r²SCAN", "program": "dft", "energy_above_hull_meV_per_atom": 0, "magnetic_order": "none"}, "notes_on_the_results": {"notes": ["Another cut of this face gives 1.78 J/m², as the mean of its two sides."]}, "run_times": {"this_property": ["The learned potential PET-OMat, first guess at the structure, which DFT may not use (28 atoms): 10 s on 4 vCPUs (AMD EPYC).", "The learned potential PET-OMat, screening and relaxations of candidate slabs, 4 runs: from 93 s (at most 112 atoms, 1 face) to 4.8 min (at most 112 atoms, 9 faces) on 16 vCPUs, summing to 12 min.", "r²SCAN relaxation in a fixed cell, 6 runs (cell with vacuum): from 3.4 min (56 atoms, 25 k-points, 4 steps) to 39 min (112 atoms, 12 k-points, 8 steps) on 16 vCPUs (AMD EPYC), summing to 82 min.", "r²SCAN single point, 11 runs: from 7 s (28 atoms, 441 k-points) to 3.6 min (56 atoms, 260 k-points) on 16 vCPUs, summing to 21 min.", "Together these used 31 vCPU-hours.", "These runs were for 6 cuts of its faces together."]}}